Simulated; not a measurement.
{"material": "amorphous La₀.₉Ti₀.₁O₁.₅₅ on GaP", "family": "amorphous insulators on silicon, germanium and other cubic channels", "design": {"channel": "GaP", "host": "La", "guest": "Ti", "share": 0.1, "nitrogen": 0}, "what": "one periodic stack of amorphous La₀.₉Ti₀.₁O₁.₅₅ and GaP(001), with two interfaces", "formula": "Ga48La38Ti4O77P40", "method": "A stack is periodic, with two abrupt interfaces on GaP(001), and has no native oxide, interlayer, hydrogen or fixed charge. Both of the channel's faces end in Ga. The insulator has just enough extra anions to take the electrons of the faces' cut bonds. The insulator was melted and quenched between the faces by the learned potential PET-MAD, with every mass set to 25 u, under restraints that keep the channel whole, its back bonds free of anions, the anions apart and the film unpolarised. Then r²SCAN relaxed it for up to about eight steps at one k-point, with the channel's inner planes held, and lined up the two sides by the potentials at their atoms. The insulator's edges are medians over 6 cells of the glass alone, which PET-MAD quenched and r²SCAN relaxed. They are from PBE0 with 1/ε∞ of exact exchange, in one snapshot of PET-MAD's zero-point and 300 K vibrations. The channel's edges are HSE06's at r²SCAN's lattice, with the valence edge raised as spin–orbit coupling raises r²SCAN's. The code is our DFT code, but for the channel's lattice and spin–orbit shift and the glass's ε∞, which are VASP's.", "check_against_measurements": {"summary": "This method failed its check, against internal photoemission from one group on 12 channels and photoemission from seven groups on silicon. Between channels, a change in the insulator's conduction edge over the channel's valence edge was 0.68 eV off (root mean square), where 0.5 was allowed and predicting no change gives 0.70. A change of insulator was 0.69 eV off for electrons, against 0.64, and 0.87 for holes, against 0.92. Without silica, both were about twice as far off as predicting no change. Against internal photoemission, the conduction edges of insulators other than silica lay 0.5 eV too low on silicon, on average, and 0.5 eV too high on germanium. Barriers for holes were 0.7 eV too high on average, and Al₂O₃'s and HfO₂'s on silicon 0.9 to 2.3 eV too high. Nine of the alloy channels weren't compared, SiGe among them. The channel's gap, which the barrier for electrons subtracts, is unchecked, as are the density, the permittivity and the bonds.", "properties": {}}, "caveats": ["The potential feels no long-range field, and it sets where the ions near the interface end up, and so the interface's dipole. Melting eight pairs again in r²SCAN moved their mean barriers by up to 0.7 eV, and the standard errors leave that out.", "A stack has a gap if r²SCAN gives it over 0.3 eV at its one k-point. The others are averaged in, and the mean is unsound if they are the majority.", "By our own rule, a cell is partly crystallised if its cations' strongest Bragg peak is over half a perfect crystal's. Glassy ones have 0.15 to 0.4 of it, and some lie between.", "The hybrid's gaps of these glasses can miss those of real films by about 2 eV either way. Silica's is 9.9 eV against a measured 8.9 (Afanas'ev and Stesmans, 2000)."], "this_stack": {"electron_barrier_ev": 1.028, "hole_barrier_ev": 1.847, "r2scan_gap_at_one_k_point_ev": 2.151}, "mean_of_all_stacks": {"electron_barrier_ev": 1.304, "hole_barrier_ev": 1.574, "percent_with_a_gap": 100.0}, "partly_crystallised": false, "strongest_bragg_peak_of_the_cations": 0.196, "mean_atom_of_the_channel_faces": {"bonds_to_insulator_anions": 1.938, "bonds_to_insulator_cations": 0.0, "bonds_along_the_face": 0.0, "share_with_under_four_bonds": 0.062}, "largest_force_left_ev_angstrom": 0.558, "quench_ps": 13.8, "structure_from_learned_potential": {"lattice_angstrom": [[10.9, 0.0, 0.0], [0.0, 10.9, 0.0], [0.0, 0.0, 33.016]], "sites_fractional": [["Ga", 0.9906, 0.9933, 0.4038], ["Ga", 0.2816, 0.2636, 0.4194], ["Ga", 0.9878, 0.4782, 0.4115], ["Ga", 0.216, 0.6959, 0.4124], ["Ga", 0.5633, 0.0424, 0.4111], ["Ga", 0.7752, 0.2683, 0.4107], ["Ga", 0.4939, 0.4946, 0.4099], ["Ga", 0.7127, 0.7122, 0.4204], ["P", 0.1323, 0.3639, 0.3738], ["P", 0.3903, 0.1277, 0.3757], ["P", 0.1305, 0.8651, 0.3741], ["P", 0.3699, 0.6207, 0.3692], ["P", 0.6284, 0.3748, 0.3711], ["P", 0.8795, 0.1294, 0.367], ["P", 0.6333, 0.8696, 0.374], ["P", 0.867, 0.6219, 0.3753], ["Ga", 0.0081, 0.2535, 0.3289], ["Ga", 0.2572, 0.002, 0.3321], ["Ga", 0.9936, 0.7451, 0.3313], ["Ga", 0.2462, 0.4933, 0.3299], ["Ga", 0.5032, 0.2519, 0.3301], ["Ga", 0.7502, 0.9957, 0.3294], ["Ga", 0.4995, 0.7535, 0.331], ["Ga", 0.7497, 0.5019, 0.3304], ["P", 0.125, 0.125, 0.2889], ["P", 0.375, 0.375, 0.2889], ["P", 0.125, 0.625, 0.2889], ["P", 0.375, 0.875, 0.2889], ["P", 0.625, 0.125, 0.2889], ["P", 0.875, 0.375, 0.2889], ["P", 0.625, 0.625, 0.2889], ["P", 0.875, 0.875, 0.2889], ["Ga", 0.0, 0.0, 0.2476], ["Ga", 0.25, 0.25, 0.2476], ["Ga", 0.0, 0.5, 0.2476], ["Ga", 0.25, 0.75, 0.2476], ["Ga", 0.5, 0.0, 0.2476], ["Ga", 0.75, 0.25, 0.2476], ["Ga", 0.5, 0.5, 0.2476], ["Ga", 0.75, 0.75, 0.2476], ["P", 0.125, 0.375, 0.2063], ["P", 0.375, 0.125, 0.2063], ["P", 0.125, 0.875, 0.2063], ["P", 0.375, 0.625, 0.2063], ["P", 0.625, 0.375, 0.2063], ["P", 0.875, 0.125, 0.2063], ["P", 0.625, 0.875, 0.2063], ["P", 0.875, 0.625, 0.2063], ["Ga", 0.0, 0.25, 0.1651], ["Ga", 0.25, 0.0, 0.1651], ["Ga", 0.0, 0.75, 0.1651], ["Ga", 0.25, 0.5, 0.1651], ["Ga", 0.5, 0.25, 0.1651], ["Ga", 0.75, 0.0, 0.1651], ["Ga", 0.5, 0.75, 0.1651], ["Ga", 0.75, 0.5, 0.1651], ["P", 0.125, 0.125, 0.1238], ["P", 0.375, 0.375, 0.1238], ["P", 0.125, 0.625, 0.1238], ["P", 0.375, 0.875, 0.1238], ["P", 0.625, 0.125, 0.1238], ["P", 0.875, 0.375, 0.1238], ["P", 0.625, 0.625, 0.1238], ["P", 0.875, 0.875, 0.1238], ["Ga", 0.9998, 0.0004, 0.0797], ["Ga", 0.2489, 0.253, 0.0821], ["Ga", 0.9998, 0.4992, 0.0816], ["Ga", 0.2536, 0.7505, 0.0835], ["Ga", 0.4917, 0.0042, 0.0827], ["Ga", 0.759, 0.2424, 0.0826], ["Ga", 0.4997, 0.4988, 0.0836], ["Ga", 0.7485, 0.7535, 0.0826], ["P", 0.1229, 0.3721, 0.0383], ["P", 0.3774, 0.1367, 0.0389], ["P", 0.1441, 0.8813, 0.0401], ["P", 0.3784, 0.6266, 0.0424], ["P", 0.6337, 0.3736, 0.045], ["P", 0.8704, 0.1203, 0.0346], ["P", 0.6074, 0.8698, 0.0431], ["P", 0.8828, 0.6372, 0.0405], ["Ga", 0.0218, 0.2342, 0.9931], ["Ga", 0.2446, 0.0304, 0.9951], ["Ga", 0.0399, 0.7405, 0.0011], ["Ga", 0.2416, 0.5197, 0.0033], ["Ga", 0.5373, 0.2375, 0.0021], ["Ga", 0.7074, 0.9968, 0.9998], ["Ga", 0.5078, 0.7356, 0.9971], ["Ga", 0.74, 0.513, 0.0068], ["O", 0.5821, 0.764, 0.8199], ["La", 0.3296, 0.8423, 0.6768], ["La", 0.6892, 0.1819, 0.8262], ["La", 0.162, 0.1719, 0.7537], ["La", 0.9904, 0.7511, 0.5002], ["O", 0.1633, 0.9122, 0.5132], ["O", 0.5034, 0.185, 0.7903], ["O", 0.8672, 0.1419, 0.875], ["O", 0.2222, 0.9524, 0.7389], ["O", 0.4314, 0.5459, 0.8569], ["O", 0.9907, 0.1827, 0.6095], ["La", 0.6353, 0.8086, 0.7537], ["O", 0.873, 0.1607, 0.5276], ["O", 0.2698, 0.1123, 0.8163], ["La", 0.6785, 0.5871, 0.5147], ["La", 0.6447, 0.5504, 0.8274], ["La", 0.1429, 0.4514, 0.9145], ["O", 0.6502, 0.9958, 0.5512], ["O", 0.3896, 0.3931, 0.5335], ["La", 0.3604, 0.5437, 0.7346], ["O", 0.816, 0.8389, 0.8833], ["O", 0.1286, 0.6182, 0.9752], ["O", 0.274, 0.2881, 0.8837], ["O", 0.6005, 0.3307, 0.8694], ["O", 0.2629, 0.5356, 0.7978], ["La", 0.8983, 0.372, 0.5507], ["O", 0.3628, 0.8146, 0.8634], ["O", 0.6134, 0.1116, 0.9732], ["O", 0.9506, 0.4783, 0.7319], ["O", 0.7022, 0.8714, 0.6179], ["O", 0.0299, 0.177, 0.6962], ["La", 0.1863, 0.151, 0.6355], ["O", 0.0269, 0.7708, 0.7782], ["La", 0.8455, 0.0255, 0.5875], ["O", 0.7497, 0.9835, 0.7911], ["O", 0.7747, 0.6458, 0.7665], ["O", 0.7246, 0.1732, 0.6293], ["O", 0.795, 0.8799, 0.7088], ["Ti", 0.3186, 0.6571, 0.8382], ["O", 0.2259, 0.1604, 0.4598], ["La", 0.3617, 0.3412, 0.8194], ["O", 0.6958, 0.4203, 0.5668], ["La", 0.7458, 0.9926, 0.4873], ["La", 0.8221, 0.6899, 0.936], ["La", 0.0713, 0.1004, 0.5057], ["O", 0.5661, 0.4222, 0.6622], ["O", 0.7744, 0.589, 0.6793], ["O", 0.1931, 0.6388, 0.8737], ["O", 0.7715, 0.7648, 0.4702], ["La", 0.4419, 0.1598, 0.9141], ["O", 0.0064, 0.8116, 0.9508], ["O", 0.3221, 0.7645, 0.7869], ["Ti", 0.5665, 0.8657, 0.5741], ["La", 0.5571, 0.2979, 0.6077], ["O", 0.7316, 0.2237, 0.7202], ["O", 0.9087, 0.9005, 0.5365], ["O", 0.5411, 0.9655, 0.4602], ["La", 0.0003, 0.48, 0.803], ["O", 0.4629, 0.8868, 0.6196], ["O", 0.6314, 0.6246, 0.9819], ["O", 0.5401, 0.0391, 0.8639], ["O", 0.5084, 0.9812, 0.7266], ["La", 0.5044, 0.5115, 0.9289], ["La", 0.6144, 0.0014, 0.6623], ["La", 0.2638, 0.529, 0.4916], ["La", 0.8639, 0.0617, 0.7366], ["O", 0.2725, 0.3441, 0.6075], ["O", 0.5044, 0.3163, 0.9544], ["O", 0.9593, 0.9777, 0.4564], ["O", 0.4564, 0.1547, 0.6543], ["O", 0.1188, 0.3132, 0.8071], ["O", 0.8833, 0.3689, 0.4384], ["Ti", 0.269, 0.2985, 0.5542], ["La", 0.9256, 0.685, 0.7136], ["O", 0.6849, 0.1439, 0.4349], ["O", 0.4968, 0.6983, 0.6995], ["O", 0.8021, 0.4717, 0.9571], ["O", 0.0998, 0.093, 0.975], ["O", 0.0036, 0.0722, 0.7914], ["O", 0.1651, 0.653, 0.5434], ["La", 0.9194, 0.8958, 0.8279], ["O", 0.2969, 0.7266, 0.4602], ["O", 0.135, 0.3745, 0.5328], ["O", 0.9748, 0.4471, 0.6153], ["O", 0.2722, 0.6907, 0.6282], ["La", 0.0996, 0.1586, 0.8578], ["O", 0.6662, 0.6227, 0.893], ["La", 0.9221, 0.0014, 0.9307], ["O", 0.5982, 0.5947, 0.4414], ["La", 0.3441, 0.9311, 0.4747], ["O", 0.2406, 0.1332, 0.5605], ["O", 0.3203, 0.3237, 0.738], ["O", 0.7925, 0.3887, 0.8039], ["La", 0.5818, 0.8343, 0.8873], ["O", 0.1885, 0.7046, 0.7158], ["La", 0.8183, 0.3451, 0.904], ["La", 0.5025, 0.2232, 0.7207], ["O", 0.4466, 0.7489, 0.9449], ["O", 0.8806, 0.5677, 0.5204], ["O", 0.0013, 0.2932, 0.9405], ["La", 0.418, 0.9779, 0.8052], ["O", 0.3196, 0.001, 0.9453], ["O", 0.5299, 0.4696, 0.7682], ["O", 0.074, 0.9544, 0.8795], ["O", 0.9594, 0.4714, 0.8744], ["La", 0.7313, 0.4453, 0.7348], ["La", 0.6133, 0.6314, 0.6424], ["La", 0.2538, 0.848, 0.5749], ["O", 0.3698, 0.4049, 0.438], ["La", 0.2284, 0.818, 0.9192], ["O", 0.1, 0.5878, 0.4396], ["La", 0.894, 0.3, 0.658], ["La", 0.1614, 0.5354, 0.6021], ["O", 0.3109, 0.475, 0.9548], ["Ti", 0.1818, 0.8039, 0.7595], ["O", 0.7538, 0.8948, 0.9577], ["O", 0.1922, 0.9492, 0.6353], ["O", 0.6042, 0.7019, 0.5672], ["O", 0.4286, 0.8679, 0.537]]}, "structure_after_r2scan": {"lattice_angstrom": [[10.9, 0.0, 0.0], [0.0, 10.9, 0.0], [0.0, 0.0, 33.016]], "sites_fractional": [["Ga", 0.988, 0.9917, 0.4037], ["Ga", 0.2723, 0.2622, 0.4198], ["Ga", 0.9813, 0.4779, 0.412], ["Ga", 0.2104, 0.6919, 0.4124], ["Ga", 0.5516, 0.0435, 0.4096], ["Ga", 0.7697, 0.2668, 0.4103], ["Ga", 0.4852, 0.492, 0.4109], ["Ga", 0.7036, 0.712, 0.4199], ["P", 0.1279, 0.3662, 0.3739], ["P", 0.3844, 0.1317, 0.3744], ["P", 0.1286, 0.8639, 0.374], ["P", 0.3663, 0.6199, 0.3691], ["P", 0.6239, 0.3761, 0.3714], ["P", 0.8782, 0.13, 0.3669], ["P", 0.6287, 0.8707, 0.3733], ["P", 0.8621, 0.6223, 0.3755], ["Ga", 0.007, 0.2531, 0.3288], ["Ga", 0.2557, 0.0016, 0.3321], ["Ga", 0.992, 0.7442, 0.3315], ["Ga", 0.2447, 0.4926, 0.3297], ["Ga", 0.502, 0.2518, 0.3298], ["Ga", 0.7493, 0.9949, 0.3296], ["Ga", 0.4976, 0.752, 0.3309], ["Ga", 0.7476, 0.5009, 0.3304], ["P", 0.125, 0.125, 0.2889], ["P", 0.375, 0.375, 0.2889], ["P", 0.125, 0.625, 0.2889], ["P", 0.375, 0.875, 0.2889], ["P", 0.625, 0.125, 0.2889], ["P", 0.875, 0.375, 0.2889], ["P", 0.625, 0.625, 0.2889], ["P", 0.875, 0.875, 0.2889], ["Ga", 0.0, 0.0, 0.2476], ["Ga", 0.25, 0.25, 0.2476], ["Ga", 0.0, 0.5, 0.2476], ["Ga", 0.25, 0.75, 0.2476], ["Ga", 0.5, 0.0, 0.2476], ["Ga", 0.75, 0.25, 0.2476], ["Ga", 0.5, 0.5, 0.2476], ["Ga", 0.75, 0.75, 0.2476], ["P", 0.125, 0.375, 0.2063], ["P", 0.375, 0.125, 0.2063], ["P", 0.125, 0.875, 0.2063], ["P", 0.375, 0.625, 0.2063], ["P", 0.625, 0.375, 0.2063], ["P", 0.875, 0.125, 0.2063], ["P", 0.625, 0.875, 0.2063], ["P", 0.875, 0.625, 0.2063], ["Ga", 0.0, 0.25, 0.1651], ["Ga", 0.25, 0.0, 0.1651], ["Ga", 0.0, 0.75, 0.1651], ["Ga", 0.25, 0.5, 0.1651], ["Ga", 0.5, 0.25, 0.1651], ["Ga", 0.75, 0.0, 0.1651], ["Ga", 0.5, 0.75, 0.1651], ["Ga", 0.75, 0.5, 0.1651], ["P", 0.125, 0.125, 0.1238], ["P", 0.375, 0.375, 0.1238], ["P", 0.125, 0.625, 0.1238], ["P", 0.375, 0.875, 0.1238], ["P", 0.625, 0.125, 0.1238], ["P", 0.875, 0.375, 0.1238], ["P", 0.625, 0.625, 0.1238], ["P", 0.875, 0.875, 0.1238], ["Ga", 0.004, 0.9971, 0.0805], ["Ga", 0.2491, 0.2529, 0.081], ["Ga", 0.9989, 0.5006, 0.082], ["Ga", 0.2533, 0.7505, 0.0822], ["Ga", 0.4889, 0.0076, 0.0824], ["Ga", 0.7581, 0.2442, 0.0833], ["Ga", 0.5031, 0.4979, 0.0828], ["Ga", 0.7488, 0.7533, 0.0835], ["P", 0.1174, 0.3722, 0.0387], ["P", 0.3836, 0.1446, 0.0369], ["P", 0.145, 0.8829, 0.0389], ["P", 0.381, 0.6245, 0.0416], ["P", 0.6444, 0.3809, 0.0441], ["P", 0.8725, 0.1176, 0.0393], ["P", 0.6065, 0.8691, 0.0453], ["P", 0.8862, 0.6429, 0.0423], ["Ga", 0.0102, 0.229, 0.9957], ["Ga", 0.2468, 0.0351, 0.9948], ["Ga", 0.0338, 0.7437, 0.9997], ["Ga", 0.2418, 0.515, 0.0037], ["Ga", 0.5502, 0.2503, 0.9993], ["Ga", 0.7107, 0.004, 0.0061], ["Ga", 0.5166, 0.7354, 0.9979], ["Ga", 0.7582, 0.5183, 0.0044], ["O", 0.5441, 0.802, 0.8222], ["La", 0.2805, 0.8543, 0.6761], ["La", 0.6435, 0.2119, 0.8267], ["La", 0.1205, 0.2064, 0.7511], ["La", 0.9745, 0.7526, 0.4978], ["O", 0.147, 0.9126, 0.509], ["O", 0.4647, 0.2137, 0.7862], ["O", 0.8147, 0.1637, 0.8761], ["O", 0.1831, 0.9796, 0.7403], ["O", 0.4016, 0.5838, 0.8594], ["O", 0.9398, 0.188, 0.6065], ["La", 0.5957, 0.8407, 0.754], ["O", 0.845, 0.152, 0.5222], ["O", 0.2294, 0.1469, 0.8148], ["La", 0.6606, 0.5962, 0.5146], ["La", 0.6081, 0.5869, 0.8265], ["La", 0.0999, 0.4648, 0.9235], ["O", 0.6284, 0.9773, 0.5471], ["O", 0.3626, 0.3833, 0.5393], ["La", 0.3261, 0.5704, 0.7353], ["O", 0.7652, 0.8603, 0.8818], ["O", 0.1347, 0.6245, 0.9772], ["O", 0.2273, 0.316, 0.8836], ["O", 0.5234, 0.3415, 0.8673], ["O", 0.2279, 0.5642, 0.7997], ["La", 0.8702, 0.3653, 0.5434], ["O", 0.3195, 0.84, 0.8648], ["O", 0.6377, 0.1253, 0.9768], ["O", 0.9278, 0.5216, 0.7454], ["O", 0.6621, 0.8769, 0.6191], ["O", 0.9796, 0.2054, 0.6942], ["La", 0.1283, 0.1672, 0.6365], ["O", 0.996, 0.7973, 0.786], ["La", 0.81, 0.0218, 0.5861], ["O", 0.704, 0.0173, 0.7905], ["O", 0.7322, 0.6806, 0.7699], ["O", 0.6792, 0.1792, 0.6236], ["O", 0.7632, 0.8995, 0.7113], ["Ti", 0.2807, 0.6836, 0.8407], ["O", 0.2086, 0.1528, 0.4567], ["La", 0.3309, 0.3634, 0.8188], ["O", 0.6668, 0.4144, 0.5546], ["La", 0.7294, 0.9926, 0.4847], ["La", 0.7908, 0.7158, 0.9348], ["La", 0.0488, 0.0962, 0.504], ["O", 0.5436, 0.4443, 0.6514], ["O", 0.7564, 0.5988, 0.6831], ["O", 0.1495, 0.6561, 0.8744], ["O", 0.7572, 0.7684, 0.4694], ["La", 0.3978, 0.2075, 0.9126], ["O", 0.9871, 0.8124, 0.9503], ["O", 0.2872, 0.7932, 0.7885], ["Ti", 0.5339, 0.8617, 0.5735], ["La", 0.5163, 0.32, 0.5992], ["O", 0.696, 0.2587, 0.7169], ["O", 0.9058, 0.901, 0.539], ["O", 0.525, 0.9688, 0.4583], ["La", 0.0028, 0.5287, 0.81], ["O", 0.4207, 0.8929, 0.6171], ["O", 0.6349, 0.6183, 0.9821], ["O", 0.4878, 0.0733, 0.8643], ["O", 0.4729, 0.013, 0.7237], ["La", 0.4785, 0.5304, 0.9273], ["La", 0.5581, 0.0218, 0.6576], ["La", 0.2503, 0.5308, 0.4932], ["La", 0.8189, 0.0913, 0.735], ["O", 0.2088, 0.3585, 0.6076], ["O", 0.5351, 0.3337, 0.9511], ["O", 0.9415, 0.9672, 0.4543], ["O", 0.417, 0.1826, 0.6495], ["O", 0.093, 0.3472, 0.8016], ["O", 0.8785, 0.3662, 0.4385], ["Ti", 0.2267, 0.3033, 0.556], ["La", 0.8927, 0.716, 0.7192], ["O", 0.6733, 0.1445, 0.4328], ["O", 0.4567, 0.7212, 0.6993], ["O", 0.8486, 0.5022, 0.9568], ["O", 0.0985, 0.0957, 0.9766], ["O", 0.9566, 0.1123, 0.7899], ["O", 0.1446, 0.6568, 0.5411], ["La", 0.8718, 0.9342, 0.8284], ["O", 0.2928, 0.72, 0.4598], ["O", 0.1063, 0.3785, 0.5274], ["O", 0.9221, 0.4509, 0.6087], ["O", 0.2086, 0.7081, 0.6294], ["La", 0.0471, 0.2083, 0.8543], ["O", 0.6712, 0.5796, 0.8936], ["La", 0.891, 0.0384, 0.9319], ["O", 0.5913, 0.5935, 0.4408], ["La", 0.3286, 0.9292, 0.4728], ["O", 0.1966, 0.1389, 0.561], ["O", 0.2846, 0.353, 0.7329], ["O", 0.7409, 0.4128, 0.8112], ["La", 0.537, 0.8791, 0.8876], ["O", 0.1452, 0.7305, 0.7196], ["La", 0.7782, 0.3691, 0.9063], ["La", 0.4667, 0.2566, 0.7157], ["O", 0.4665, 0.7529, 0.9449], ["O", 0.862, 0.5737, 0.5201], ["O", 0.9546, 0.2678, 0.944], ["La", 0.3748, 0.0143, 0.8019], ["O", 0.3161, 0.0101, 0.944], ["O", 0.4965, 0.4976, 0.7673], ["O", 0.0315, 0.9889, 0.8804], ["O", 0.9594, 0.4242, 0.8726], ["La", 0.7193, 0.4669, 0.7424], ["La", 0.5923, 0.6533, 0.6457], ["La", 0.2208, 0.8611, 0.5744], ["O", 0.3615, 0.4029, 0.4392], ["La", 0.1786, 0.8601, 0.9153], ["O", 0.0914, 0.5889, 0.4398], ["La", 0.8291, 0.3142, 0.6513], ["La", 0.1043, 0.5514, 0.6004], ["O", 0.2952, 0.4456, 0.9558], ["Ti", 0.1457, 0.8325, 0.7628], ["O", 0.7501, 0.9071, 0.9628], ["O", 0.1541, 0.9671, 0.6344], ["O", 0.5707, 0.6973, 0.5701], ["O", 0.3997, 0.8673, 0.5363]]}, "definitions": "The barrier for holes is the channel's valence edge less the insulator's, and that for electrons is the insulator's conduction edge less the channel's. By our own rule, the glass's valence edge passes over one filled level for every 20 anions, which in oxides usually puts it 0.2 to 0.7 eV under the highest, and with nitrogen can put it further. Its conduction edge passes over up to as many empty levels that are spread over fewer than ten atoms.", "run_times": ["r²SCAN and HSE06 on the channel's crystal in our DFT code (8 atoms): 15 s on 16 vCPUs (AMD EPYC).", "melt, quench and vibrations of the glass with PET-MAD, 6 runs (92 atoms): 1,781 to 1,910 s each on 4 vCPUs (AMD EPYC).", "r²SCAN relaxation of the glass in our DFT code, 6 runs (92 atoms): 167 to 620 s each on 16 vCPUs (AMD EPYC).", "levels of the glass in our DFT code, once with HSE06 and twice with dielectric-dependent PBE0, 6 runs (92 atoms): 241 to 458 s each on 16 vCPUs (AMD EPYC, Intel Xeon).", "melt and quench of the insulator on the channel with PET-MAD, 10 runs (207 atoms): 588 to 1,758 s each on 16 vCPUs (AMD EPYC, Intel Xeon).", "r²SCAN relaxation of the stack in our DFT code, 10 runs (207 atoms): 202 to 767 s each on 16 vCPUs (AMD EPYC, Intel Xeon)."]}